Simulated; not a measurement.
{"formula": "Ca4AuGe3", "space_group": "Pmm2", "property": "orbital make-up of the electronic states", "method": {"name": "r²SCAN, with Löwdin's projections of the states", "program": "our DFT code", "known_error": "In our tests on 61 crystals, our DFT code and VASP agreed within 0.05 eV on a centre and 1 point on a share nine times in ten, but another choice of orbitals often changes a share by 10 to 60% of itself, and typically moves a centre by 0.1 eV, or by 0.3 for an early metal's d and 0.7 for a metal's p."}, "notes": ["Our DFT code projects the states on free atoms' orbitals, made orthogonal by Löwdin's method, and our own script averages over energy, so counts and shares are approximate.", "A shell's centre is the mean energy of the middle 80% of its filled states, over all its element's atoms, and its marks are the means around their 10% and 90% points. Its count includes its share of the bonds, so a formally empty shell has one too.", "Energies are from the Fermi level, and states are counted down to −12 eV, or −17 for Ge 4s and Ge 4p. A shell may have gaps between its marks, so its centre is a mean and needn't be a level. Weight in a distant band can pull a mark far out, and the centre too.", "Densities of states are of both spins, and are converged to about 5%, except beside narrow peaks and in dips. Those at the Fermi level are averaged over about 0.1 eV, so beside a steep edge they take in its tail.", "The rest of the states lies in shells that aren't named, such as most elements' outer s, or in no orbital, as between the atoms. Most metals' empty p shells aren't projected on, so their neighbours' counts and shares take in part of that weight.", "The empty d shell of Ca is projected on for the shares, and not for the counts.", "The d shell of Ca is wide enough to take in part of the neighbours' states, so its weight at the Fermi level can be too high.", "These states are calculated without spin–orbit coupling, which would split Au 5d."], "values": {"filled_shells": {"Au 5d": {"electrons_per_atom": 9.8, "centre_eV": -4.64, "lower_mark_eV": -5.0, "upper_mark_eV": -3.9}, "Ge 4s": {"electrons_per_atom": 1.6, "centre_eV": -8.23, "lower_mark_eV": -10.6, "upper_mark_eV": -4.0}, "Ge 4p": {"electrons_per_atom": 3.7, "centre_eV": -2.17, "lower_mark_eV": -5.3, "upper_mark_eV": -0.4}}, "states_at_the_fermi_level_per_eV_per_atom": 0.54, "mean_states_per_eV_per_atom_in_ranges_from_the_fermi_level": {"−1.5 to 0 eV": 0.52, "−0.3 to 0 eV": 0.64, "0 to 0.3 eV": 0.38, "0 to 1.5 eV": 0.44}, "shares_at_the_fermi_level_percent": {"Ca 3d": 39, "Ge 4p": 36, "Au 5d": 3, "Ge 4s": 1, "the rest": 20}, "states_at_the_fermi_level_per_eV_per_atom_of_its_element": {"Ca 3d": 0.42, "Au 5d": 0.12, "Ge 4s": 0.021, "Ge 4p": 0.52}}, "structure": {"cell": {"a": 4.038, "b": 4.477, "c": 11.094}, "sites": [["Ca", "1a", 0, 0, 0], ["Ca", "1b", 0, 0.5, 0.4997], ["Ca", "1c", 0.5, 0, 0.7203], ["Ca", "1d", 0.5, 0.5, 0.2204], ["Au", "1a", 0, 0, 0.2812], ["Ge", "1b", 0, 0.5, 0.7867], ["Ge", "1c", 0.5, 0, 0.4408], ["Ge", "1d", 0.5, 0.5, 0.9297]], "relaxed_in": "r²SCAN", "starting_structure": "a calculated one from the Alexandria database"}, "ground_state": {"method": "r²SCAN", "program": "our DFT code", "energy_above_hull_meV_per_atom": 50, "magnetic_order": "none"}, "notes_on_the_results": {"notes": ["Within 1.5 eV of the Fermi level the density of states, per eV and atom and averaged over about 0.1 eV, is highest (0.67) at −0.20 eV. It stays above half of that from −2.43 to +0.23 eV, which reaches beyond those 1.5 eV. Within 1.5 eV of the Fermi level it is lowest (0.31) at +0.30 eV."]}, "run_times": {"this_property": ["Our DFT code, r²SCAN single point with density of states, 4 runs (8 atoms, 1,440-point k-mesh for the density of states, spin-polarised): from 94 s (288 k-points) to 2.5 min (780 k-points) on 16 vCPUs (AMD EPYC), summing to 8.0 min.", "Of these, the runs added for the analysis of the shells (methods run: r²SCAN) used 58 vCPU-minutes.", "Of these, the runs added for the analysis of the Fermi level (methods run: r²SCAN) used 70 vCPU-minutes.", "A calculation may also rest on runs that weren't added for it."]}}